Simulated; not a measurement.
{"formula": "AgMoO2(AsO4)", "space_group": "P2_12_12_1", "property": "relaxed structure and formation energy", "method": {"name": "r²SCAN", "program": "dft", "known_error": "On oxides and halides in our tests, it missed measured formation enthalpies by 0.07 eV per atom and volumes by 1% on average. Its competing phases and elements may have used any of our builds. Put on one zero, their energies agreed within 0.13 meV per atom in nine of ten, but about one magnetic run in fifty ended in another state."}, "notes": ["The hull is built from a list of measured and predicted phases of these elements, in the same method. Most of those were relaxed by a learned potential and then loosely by DFT, which in a few left the potential's cell as it was.", "In our tests the cohesive energies of 22 transition metals missed by 0.4 eV per atom on average, and a compound carries its elements' errors in proportion.", "A label such as O1 counts that element's sites, in the structure's order.", "The formation energy is relative to fcc Ag, bcc Mo, black As (not its usual form) and O₂ molecules.", "Our list of phases has no other structure of this formula, so none was compared.", "The relaxed crystal is itself among the listed phases, one from the Materials Project.", "r²SCAN puts Cu's and Ag's filled d levels too high, so such a compound's gap is typically 0.8 to 1.5 eV too narrow, and can close."], "structure": {"cell": {"a": 6.547, "b": 7.496, "c": 10.044}, "sites": [["Ag", "4a", 0.0154, 0.1457, 0.0059], ["Mo", "4a", 0.2376, 0.7036, 0.8191], ["As", "4a", 0.2444, 0.7084, 0.1606], ["O", "4a", 0.0374, 0.8436, 0.1665], ["O", "4a", 0.0541, 0.1483, 0.6681], ["O", "4a", 0.2294, 0.9114, 0.8887], ["O", "4a", 0.2484, 0.4106, 0.5199], ["O", "4a", 0.2487, 0.5826, 0.2985], ["O", "4a", 0.2405, 0.7483, 0.6491]], "relaxed_in": "r²SCAN", "before_relaxation": {"source": "a calculated one from the Alexandria database", "space_group": "P2_12_12_1", "cell": {"a": 6.647, "b": 7.964, "c": 10.161}, "sites": [["Ag", "4a", 0.0206, 0.1155, 0.0125], ["Mo", "4a", 0.2388, 0.7081, 0.8116], ["As", "4a", 0.2452, 0.6976, 0.1598], ["O", "4a", 0.0408, 0.8301, 0.1717], ["O", "4a", 0.0553, 0.1629, 0.6774], ["O", "4a", 0.2299, 0.9071, 0.882], ["O", "4a", 0.2444, 0.4053, 0.5125], ["O", "4a", 0.2455, 0.5632, 0.2908], ["O", "4a", 0.2454, 0.7499, 0.6402]]}}, "values": {"formation_energy_eV_per_atom": -1.467, "energy_above_hull_meV_per_atom": 0, "cohesive_energy_eV_per_atom": 4.62, "band_gap_eV": 2.16, "gap_is_direct": false, "least_direct_gap_eV": 2.18, "density_g_per_cm3": 5.05, "volume_Å3_per_atom": 13.69, "magnetic_order": "none", "dimensions_of_bonding": 3, "is_polar": false, "nearest_neighbours_Å": {"As–O": 1.67, "Mo–O": 1.71, "Ag–O": 2.29}, "neighbours": {"Ag": "6 O at 2.29 to 2.78 Å [1 more O at 3.30 Å]", "Mo": "6 O (2 at 1.71 to 1.74 and 4 at 1.96 to 2.19 Å, the nearest two 103° apart) [MoO₆ octahedron, uneven bonds, angles 72 to 103°]", "As": "4 O at 1.67 to 1.70 Å [AsO₄ tetrahedron, angles 104 to 113°]", "O1 and O5": "1 As at 1.68 to 1.69 Å, 1 Mo at 2.00 to 2.16 Å (As–O–Mo 130 to 133°) and 1 Ag at 2.66 to 2.78 Å", "O2": "1 As at 1.70 Å and 1 Mo at 1.96 Å (As–O–Mo 129°)", "O3": "1 Mo at 1.71 Å and 1 Ag at 2.54 Å (Mo–O–Ag 147°)", "O4": "1 As at 1.67 Å, 1 Mo at 2.19 Å (As–O–Mo 125°) and 1 Ag at 2.48 Å", "O6": "1 Mo at 1.74 Å and 2 Ag at 2.29 and 2.41 Å"}, "shortest_distances_of_other_pairs_Å": {"Ag–Ag": 3.63, "Ag–Mo": 3.64}, "lowest_mixture_of_other_formulas": [{"formula": "AgAsO3", "space_group": "R-3", "share_of_atoms": 0.556, "formation_energy_eV_per_atom": -0.987, "structure_is_from": "the Materials Project"}, {"formula": "MoO3", "space_group": "P2_1/c", "share_of_atoms": 0.444, "formation_energy_eV_per_atom": -2.069, "structure_is_from": "the Materials Project"}], "energy_above_that_mixture_meV_per_atom": 0}, "notes_on_the_results": {"notes": ["DFT reaches this structure both by itself and after a learned potential has taken the relaxation's first steps. No distortion of lower symmetry was looked for, except any that an order of spins or orbitals brings, so the crystal may be unstable against one.", "Through its 6 O, Ag shares a face with 1 Mo, and corners with 2 Ag (Ag–O–Ag 101°), 3 Mo and 3 As. Through its 6 O, Mo shares a face with 1 Ag, and corners with 3 Ag and 4 As. Through its 4 O, As shares corners with 3 Ag and 4 Mo.", "The MoO₃ in the mixture lies 28 meV per atom below a measured form, which is in space group Pnma (COD 9014987).", "No moments survive from a start with parallel spins.", "The band gap is indirect, from a point near k = (0.4, 0.25, 0) to the zone-boundary point k = (0.5, 0.5, 0). At their nearest, the two edges' k-points lie 0.23 Å⁻¹ apart. The least direct gap lies at a point near k = (0.44, 0.37, 0). Here k is in the reciprocal axes of the conventional cell."]}, "run_times": {"relaxation_and_ground_state": ["The learned potential PET-MAD, first guess at the structure, which DFT may not use (36 atoms): 21 s on 4 vCPUs (Intel Xeon).", "r²SCAN single point, 3 runs (36 atoms): from 19 s (24 k-points, spin-polarised) to 22 s (80 k-points) on 16 vCPUs (AMD EPYC), summing to 61 s.", "r²SCAN relaxation, 2 runs (36 atoms): 21 s (24 k-points, 8 steps) and 21 s (18 k-points, 10 steps) on 16 vCPUs (AMD EPYC).", "r²SCAN single point with band energies, 5 runs (36 atoms, 24 k-points): from 14 s (bands at 10 k-points) to 38 s (bands at 57 k-points) on 16 vCPUs (AMD EPYC), summing to 1.9 min.", "Together these used 59 vCPU-minutes."]}}